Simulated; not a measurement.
{"formula": "K2Pb(SO4)2", "space_group": "R-3m", "property": "point defect", "of": {"defect": "N on O's site", "site": ["O", "6c", 0, 0, 0.3315]}, "method": {"name": "r²SCAN supercell at one k-point, searched from several starting structures in PBEsol, relaxed in VASP, given its energies by single points in our DFT code, corrected for its size, and set against HSE06's band edges", "program": "VASP 6.6.1 for the supercells' structures, with our DFT code for their energies, our DFT code for the band edges and the permittivity, and pydefect 0.10.1 for the correction", "known_error": "Twenty-four acceptors' levels were 0.26 eV from measured ones on average, and mostly too deep; formation energies were 0.5 eV off for Schottky and Frenkel pairs, nearly all in halides, and a like calculation of neutral oxygen vacancies was 0.8 eV off. All those tests but the oxygen vacancies' had VASP's energies for the supercells, and not our DFT code's. The cells weren't relaxed again in our DFT code, which would usually change the energies only slightly. A capture's relaxation and emission peak are more sensitive to that."}, "notes": ["The remaining notes are on the crystal's structure and ground state.", "The gap in r²SCAN is typically 20 to 30% too narrow, by our tests.", "With spin–orbit coupling a gap in r²SCAN is usually too narrow, so it needn't be nearer the real one than the gap without."], "caution": "Some of these results are doubtful; see the notes after them.", "structure": {"cell": {"a": 5.495, "c": 20.831}, "sites": [["K", "6c", 0, 0, 0.2019], ["Pb", "3a", 0, 0, 0], ["S", "6c", 0, 0, 0.4022], ["O", "6c", 0, 0, 0.3315], ["O", "18h", 0.1471, 0.8529, 0.5734]], "relaxed_in": "r²SCAN", "starting_structure": "a measured one from the Crystallography Open Database"}, "values": {"host_band_gap_eV": 6.07, "stable_charges": null, "transition_levels": [{"charges": "+3/+2", "above_valence_band_eV": null, "below_conduction_band_eV": null}, {"charges": "+2/+1", "above_valence_band_eV": 1.58, "below_conduction_band_eV": 4.48}, {"charges": "+1/0", "above_valence_band_eV": null, "below_conduction_band_eV": null}, {"charges": "0/-1", "above_valence_band_eV": null, "below_conduction_band_eV": null}], "formation_energy_with_fermi_level_at_valence_band_top_eV": {"+3": null, "+2": null, "+1": null, "0": 3.82, "-1": 5.86}, "formation_energy_with_fermi_level_in_mid_gap_eV": 2.83, "growth_for_these_energies": {"favours_the_defect": "most", "chemical_potentials_from_elements_at_0_K_eV": {"N": -1.03, "O": -2.11}, "in_equilibrium_with": ["N₂ gas at 1000 K and 1 bar", "solid K₂SO₄ from the Materials Project", "solid PbS from the Materials Project"]}, "unpaired_electrons": {"+3": null, "+2": null, "+1": null, "0": 1, "-1": 0}, "capture_of_a_carrier": {"charge_before": 0, "captures": "electron", "zero_phonon_line_eV": 4.03, "relaxation_energy_eV": 1.75, "mean_phonon_energy_meV": 69, "huang_rhys_factor": null, "classical_barrier_to_nonradiative_capture_eV": 0.74, "emission_peak_if_radiative_eV": 2.28, "emission_width_at_300_K_eV": 0.88}}, "ground_state": {"method": "r²SCAN", "program": "our DFT code", "energy_above_hull_meV_per_atom": 0, "magnetic_order": "none"}, "notes_on_the_results": {"notes": ["Charges from +3 to −1 were calculated, in a supercell of 78 atoms whose images lie 10.9 Å apart. There, at one mean-value k-point, away from Γ, VASP relaxed 18 defect structures with PBEsol, and then, with r²SCAN, the best at each charge that the defect held. A relaxation stops, often at its first step in the second functional, once it is predicted to gain under 4 meV more in the first or 8 meV in the second, and that gain is counted. One that runs out of steps may have up to 50 meV left. The size correction (after Kumagai and Oba) uses a static permittivity of 8 to 45 by axis. Of two sites it is on the one that is lowest at a charge of −1, by 0.17 eV in PBEsol. Its other charges were started only there, and on another site its levels may differ.", "Aligned by the mean electrostatic potential, HSE06's valence-band top lies 0.67 eV below r²SCAN's, and its conduction-band bottom 0.25 eV above r²SCAN's, whose gap is 5.15 eV with the supercell's settings. These values leave out spin–orbit coupling, which narrows the ground state's gap by 0.72 eV. Unless it is said below, a deep level stays put while those edges move, so its depth changes by that edge's shift.", "The formation energies and levels are from single points in our DFT code with r²SCAN, at the same k-point, on the structures that VASP relaxed: the perfect cell's and the defect's at charges of +3, +2, +1, 0 and −1. The elements' energies are our DFT code's too, as the chemical potentials are. The structures, the spins, the orbitals that decide which states count and the relaxation that follows a capture are VASP's. So are r²SCAN's own gap and band edges above, and the energy by which the perfect crystal traps a carrier, which therefore compares only roughly with the energies here.", "At a charge of −1, it has 1 S at 1.52 Å, where O had 1 S at 1.47 Å. At a charge of 0, with one unpaired electron and 73% of the atoms' spin on one N, it has 1 S at 1.59 Å, where O had 1 S at 1.47 Å, and lies 0.3 Å off the site. At a charge of +1, it has 1 O at 1.55 Å and 1 S at 1.62 Å, where O had 1 S at 1.47 Å, and lies 0.8 Å off the site, and 3 O atoms have moved 0.6 to 0.8 Å towards the defect's site. At a charge of +2, with one unpaired electron and 66% of the atoms' spin on one N, it has 1 O at 1.37 Å, where O had 1 S at 1.47 Å (of which 1 S is now 1.73 Å away), and lies 0.9 Å off the site, and one O atom has moved 0.9 Å towards the defect's site. At a charge of +3, it has 1 O at 1.32 Å, where O had 1 S at 1.47 Å (of which 1 S is now 1.80 Å away), and lies 1.2 Å off the site, and 2 O atoms have moved 0.7 to 0.9 Å towards the defect's site.", "At a charge of 0 the defect can capture an electron from the conduction-band bottom, which frees 4.03 eV. The atoms then move, by 10.8 amu^½ Å in mass-weighted distance, and give 1.75 eV to phonons, so the emission peaks at 2.28 eV. Of that relaxation, 0.62 eV is the correction for the cell's size, mostly for the ions' polarisation beyond it. The motion and its forces are only those within the cell. By the forces that set off that motion, the phonons' mean energy is 69 meV, and so the Huang–Rhys factor is 25. That makes the band 0.82 eV wide at half its height in the cold, and 0.88 eV at 300 K. The two states' parabolas cross 0.74 eV up, which is the classical barrier to capture without light. Any error in HSE06's gap passes into these energies. Stiff modes rule the phonons' mean energy, and far softer ones the atoms' motion, so that Huang–Rhys factor can't be trusted. The electron is taken from its band's edge, though by this method it first traps itself in this crystal, by 0.91 eV, which would lower the zero-phonon line by as much. In our tests in GaN, this method's emission peaks were 0.15 to 0.9 eV too low.", "N₂ and O₂ are taken as no richer than at 1000 K and 1 bar, and all else is at 0 K. With the Fermi level less than 0.21 eV below the conduction-band bottom its energy is below zero, so it would form until it had pushed the Fermi level back.", "By this method, the last hole at a charge of +3 is bound hardly more deeply, if at all, than one that traps itself in the perfect crystal, which gains 1.04 eV with its self-interaction avoided. So it may belong or pass to the host, and that charge may not be stable. The charge +1 came out stable by no more than this method's error, so it may not be stable at all. Only the nearest neighbours are listed, so longer bonds may be left out. In such a compound of Pb, HSE06's gap may be too wide as well as too narrow, and the levels' depths err with it. The edges' error also passes into the formation energies of charged states, and of those with a shallow or localised carrier.", "With two or more holes, this defect may have a lower structure than the search found, since the atoms around it can then bond or move in more ways than were tried. So the values that this is likeliest to change aren't given, and the others are for the structures that were found.", "The remaining notes are on the crystal's structure and ground state.", "Learned potentials relaxed some other structures of this formula and put them higher, and DFT didn't calculate them, so one may still be lower."]}, "run_times": {"this_property": ["Our DFT code, r²SCAN single point, 8 runs: from 7 s (13 atoms, 108 k-points) to 40 s (78 atoms, 1 k-point, spin-polarised) on 4 vCPUs, summing to 3.0 min.", "Our DFT code, HSE06 single point with band energies (13 atoms, 36 k-points, bands at 3 k-points): 33 s on 16 vCPUs (AMD EPYC).", "Our DFT code, r²SCAN single point with band energies (13 atoms, 108 k-points, bands at 4 k-points): 6 s on 4 vCPUs (AMD EPYC).", "Our DFT code, r²SCAN DFPT Γ-point phonons, permittivity and Born charges with their ground state (13 atoms, 108 k-points, further k-points of its own for the field's response): 24 s on 16 vCPUs (AMD EPYC).", "pydefect, finite-size charge corrections, 21 runs: 2 to 4 s each on 4 vCPUs (AMD EPYC), summing to 63 s.", "Its runs, timed or not, include those on the perfect crystal, and any on an element, but not those behind its hull of competing phases."]}}